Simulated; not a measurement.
{"formula": "Co3RhIr4", "space_group": "Pmma", "property": "Bader charges", "method": {"name": "r²SCAN, with Bader's analysis of the density", "program": "our DFT code", "known_error": "In our tests on over 100 crystals, our DFT code's and VASP's mean charges of an element differed by 0.01 e in the median, and by about 0.3 e at most, in perchlorates, where our DFT code's match a calculation with all the electrons."}, "notes": ["Sites are numbered by element in the order of the structure's list, and are given only where an element's atoms differ by 0.05 e or more.", "A Bader charge is not an oxidation state: in a salt it's usually smaller, and in an alloy it also counts how the atoms share the space.", "Our own script averages the atoms' charges, and gives any maximum of the density on a bond between two like atoms of a non-metal or metalloid to those atoms.", "Electrons between the atoms, as in an electride, count as an atom's unless the density has a maximum there.", "The values leave out spin–orbit coupling.", "The remaining notes are on the crystal's structure and ground state.", "r²SCAN puts the magnetic metals Cr, Fe and Co too low in energy beside many of their compounds, so one that has been made can seem unstable, most of all where that element is among its competing phases.", "r²SCAN can give a metal moments that are too large, or that the real one lacks, and can choose the wrong order."], "caution": "The crystal's structure or ground state is in some doubt; see the notes after the results.", "structure": {"cell": {"a": 8.565, "b": 5.392, "c": 4.532}, "sites": [["Co", "2a", 0, 0, 0], ["Co", "2e", 0.25, 0, 0.3382], ["Co", "2f", 0.25, 0.5, 0.3413], ["Rh", "2b", 0, 0.5, 0], ["Ir", "4h", 0, 0.2492, 0.5], ["Ir", "4k", 0.25, 0.2417, 0.847]], "relaxed_in": "r²SCAN", "starting_structure": "a calculated one from the Alexandria database"}, "values": {"mean_charges_e": {"Co": 0.51, "Rh": -0.02, "Ir": -0.38}, "charges_of_unlike_sites_e": {"Co1": 0.5, "Co2": 0.47, "Co3": 0.55}, "mean_basin_volumes_Å3": {"Co": 9.6, "Rh": 13.1, "Ir": 15.7}}, "ground_state": {"method": "r²SCAN", "program": "our DFT code", "energy_above_hull_meV_per_atom": 63, "magnetic_order": "antiferromagnetic", "kind_of_order_is_decided_in_this_method": false}, "notes_on_the_results": {"notes": ["The remaining notes are on the crystal's structure and ground state.", "The magnetic order is undecided, since the lowest states are too close to rank with confidence."]}, "run_times": {"this_property": ["Our DFT code, r²SCAN single point with Bader charges (32 atoms, 224 k-points, spin-polarised): 3.8 min on 16 vCPUs (Intel Xeon)."]}}